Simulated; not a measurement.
{"material": "amorphous Hf₀.₈Mg₀.₂O₁.₁N₀.₄₇ on 4H-SiC", "family": "amorphous insulators on GaN and silicon carbide", "design": {"channel": "4H-SiC", "host": "Hf", "guest": "Mg", "share": 0.2, "nitrogen": 0.3}, "what": "one cell of amorphous Hf₀.₈Mg₀.₂O₁.₁N₀.₄₇", "formula": "Hf32Mg8N18O45", "method": "Quenched from the melt with the learned potential PET-MAD, which also gave the vibrations, and relaxed with its cell in r²SCAN (our DFT code). The gap with vibrations is from one snapshot, so its difference from the gap at rest is noisy. A gap is at Γ. It passes over one filled level for every 20 anions, and up to as many empty ones that are spread over fewer than ten atoms. The optical permittivity is from r²SCAN in VASP.", "check_against_measurements": {"summary": "Barriers for holes were compared with 18 photoemission values from three groups, mostly of simple oxides on GaN. A change of insulator within one group's values was 0.63 eV off, against 1.03 eV for predicting no change, but among the metal oxides alone it was hardly better than predicting no change. Barriers for electrons failed the same check (1.6 eV off, no better than no change), and oxynitrides, the interface's own dipole and the other properties are unchecked.", "properties": {"barrier for holes": {"bar": "missed, with an error in a change of 0.63 eV, where 0.5 was allowed and predicting no change gives 1.03", "least_change_taken_as_resolved": "0.65 eV"}}, "failed": {"barrier for electrons": "an error in a change of 1.63 eV, against a bar of 0.50 and 1.60 for predicting no change"}}, "known_limit": "Against 12 measured cases on GaN and SiC, ten of this method's conduction edges were within about 0.8 eV, as often high as low. MgO's was about 3 eV too low, and that of an oxide of Al and Ti 1.5 eV too high. So a change in the barrier for electrons between insulators was no better than predicting none.", "caveats": ["By our own rule, a cell is partly crystallised if its cations' strongest Bragg peak is over half a perfect crystal's. Glassy ones have 0.15 to 0.4 of it, and some lie between.", "The hybrid's gaps of these glasses can miss those of real films by about 2 eV either way. Silica's is 9.9 eV against a measured 8.9 (Afanas'ev and Stesmans, 2000), and MgO's barriers on GaN are 2.3 eV for holes and 0.1 for electrons, against a measured 1.2 and 2.8 (Supardan and colleagues, 2019)."], "quench_ps": 13.8, "partly_crystallised": false, "density_g_cm3": 8.428, "optical_permittivity_zz": 4.887, "gap_ev": {"r2scan": 3.381, "hse06": 4.201, "dielectric_dependent_pbe0": 4.577, "dielectric_dependent_pbe0_with_vibrations": 4.205}, "cations": {"Hf": {"anions_around": 5.75, "median_bond_angstrom": 2.108}, "Mg": {"anions_around": 4.75, "median_bond_angstrom": 2.068}}, "largest_force_left_ev_angstrom": 0.046, "structure_from_learned_potential": {"lattice_angstrom": [[11.067, 0.0, 0.0], [0.0, 11.067, 0.0], [0.0, 0.0, 11.067]], "sites_fractional": [["Hf", 0.1975, 0.1427, 0.45], ["Hf", 0.9988, 0.8299, 0.0672], ["N", 0.0209, 0.4648, 0.5442], ["Mg", 0.2219, 0.0539, 0.0521], ["O", 0.9735, 0.5085, 0.3137], ["O", 0.5608, 0.9934, 0.9602], ["O", 0.5094, 0.3515, 0.8834], ["Hf", 0.0372, 0.5655, 0.8784], ["O", 0.8924, 0.6734, 0.117], ["N", 0.8671, 0.8276, 0.3362], ["Hf", 0.6451, 0.2131, 0.366], ["O", 0.8121, 0.1148, 0.3113], ["Mg", 0.4131, 0.3865, 0.4506], ["O", 0.1692, 0.4419, 0.1955], ["Hf", 0.2856, 0.7737, 0.1006], ["Hf", 0.9888, 0.1398, 0.2334], ["Hf", 0.5082, 0.8559, 0.8613], ["Mg", 0.9823, 0.8883, 0.6605], ["O", 0.1427, 0.636, 0.7449], ["N", 0.9342, 0.2197, 0.0758], ["Hf", 0.1299, 0.4276, 0.3854], ["O", 0.0195, 0.0095, 0.1046], ["Hf", 0.0586, 0.834, 0.3697], ["O", 0.6806, 0.2026, 0.0056], ["N", 0.7113, 0.3864, 0.3184], ["Hf", 0.0027, 0.3402, 0.6814], ["O", 0.7879, 0.5464, 0.5048], ["O", 0.225, 0.8036, 0.4486], ["N", 0.1076, 0.7573, 0.2102], ["N", 0.5406, 0.1499, 0.2369], ["O", 0.6387, 0.7206, 0.8778], ["Hf", 0.1935, 0.7851, 0.8422], ["O", 0.8355, 0.7678, 0.6914], ["Hf", 0.7611, 0.775, 0.1975], ["O", 0.5431, 0.276, 0.5115], ["Hf", 0.5703, 0.5331, 0.8969], ["Hf", 0.5052, 0.0999, 0.6095], ["Mg", 0.174, 0.6571, 0.5732], ["O", 0.653, 0.629, 0.2403], ["O", 0.1683, 0.8904, 0.9973], ["N", 0.3217, 0.0722, 0.5645], ["Hf", 0.3381, 0.8848, 0.5892], ["Hf", 0.868, 0.3915, 0.4299], ["N", 0.4891, 0.5569, 0.457], ["O", 0.36, 0.4086, 0.6327], ["O", 0.1301, 0.3931, 0.8221], ["Hf", 0.3697, 0.681, 0.3904], ["O", 0.7031, 0.4628, 0.0143], ["O", 0.3495, 0.6487, 0.2166], ["O", 0.3501, 0.7002, 0.6159], ["O", 0.6167, 0.5028, 0.7124], ["O", 0.0181, 0.7447, 0.536], ["Hf", 0.1933, 0.0976, 0.7323], ["O", 0.1628, 0.6328, 0.0092], ["Hf", 0.3275, 0.3745, 0.8173], ["Hf", 0.9048, 0.6188, 0.6129], ["O", 0.3763, 0.9064, 0.1716], ["O", 0.0056, 0.0434, 0.7564], ["O", 0.3619, 0.1883, 0.7884], ["Hf", 0.4565, 0.5573, 0.6395], ["O", 0.2854, 0.3745, 0.9993], ["N", 0.6097, 0.0446, 0.466], ["Hf", 0.8268, 0.3271, 0.9793], ["N", 0.3605, 0.7799, 0.925], ["O", 0.0143, 0.2734, 0.3611], ["O", 0.4906, 0.5475, 0.0554], ["N", 0.9849, 0.7634, 0.8894], ["O", 0.8637, 0.9966, 0.565], ["Hf", 0.7735, 0.9695, 0.4128], ["Hf", 0.6089, 0.4672, 0.1732], ["Hf", 0.4794, 0.9769, 0.3058], ["Mg", 0.6798, 0.0316, 0.0948], ["O", 0.4015, 0.5452, 0.8215], ["N", 0.8891, 0.2414, 0.8276], ["O", 0.2359, 0.5612, 0.4358], ["O", 0.4458, 0.3894, 0.2312], ["N", 0.9809, 0.4525, 0.0189], ["N", 0.1176, 0.2107, 0.6103], ["O", 0.3258, 0.0848, 0.3204], ["O", 0.3831, 0.1507, 0.0394], ["N", 0.4859, 0.9332, 0.6972], ["Hf", 0.521, 0.1718, 0.9168], ["Hf", 0.805, 0.816, 0.8682], ["Hf", 0.8162, 0.1244, 0.6923], ["Mg", 0.6552, 0.564, 0.4039], ["N", 0.192, 0.9067, 0.7075], ["O", 0.0751, 0.0199, 0.3669], ["O", 0.2697, 0.3019, 0.3879], ["O", 0.6323, 0.1727, 0.7308], ["N", 0.8289, 0.2812, 0.5796], ["O", 0.8017, 0.9929, 0.8306], ["Hf", 0.1153, 0.3173, 0.029], ["Hf", 0.3698, 0.2221, 0.2064], ["N", 0.8124, 0.8878, 0.051], ["O", 0.1697, 0.1938, 0.1653], ["Hf", 0.0392, 0.574, 0.1603], ["Mg", 0.6583, 0.343, 0.6442], ["Hf", 0.953, 0.0845, 0.9296], ["Mg", 0.3328, 0.4954, 0.1225], ["O", 0.908, 0.5105, 0.7615], ["O", 0.4517, 0.8426, 0.4278], ["O", 0.6459, 0.9157, 0.2436], ["O", 0.1344, 0.1509, 0.9199]]}, "structure_after_r2scan": {"lattice_angstrom": [[10.944, -0.149, 0.062], [-0.149, 11.193, -0.1], [0.062, -0.1, 11.066]], "sites_fractional": [["Hf", 0.1958, 0.1445, 0.4495], ["Hf", 0.9977, 0.8328, 0.0717], ["N", 0.0262, 0.4627, 0.5443], ["Mg", 0.2129, 0.0574, 0.0501], ["O", 0.9763, 0.5076, 0.3152], ["O", 0.5555, 0.995, 0.9585], ["O", 0.5128, 0.3508, 0.8805], ["Hf", 0.0384, 0.5585, 0.8799], ["O", 0.8893, 0.6746, 0.121], ["N", 0.8695, 0.8373, 0.3268], ["Hf", 0.6465, 0.2151, 0.3671], ["O", 0.8126, 0.12, 0.3161], ["Mg", 0.4158, 0.3887, 0.4546], ["O", 0.1683, 0.4439, 0.1921], ["Hf", 0.2882, 0.7712, 0.0974], ["Hf", 0.9876, 0.1398, 0.2326], ["Hf", 0.5084, 0.8575, 0.8564], ["Mg", 0.9791, 0.8879, 0.6541], ["O", 0.1197, 0.642, 0.7336], ["N", 0.9313, 0.218, 0.078], ["Hf", 0.1348, 0.4269, 0.3805], ["O", 0.0235, 0.0137, 0.1011], ["Hf", 0.0605, 0.8354, 0.3692], ["O", 0.6768, 0.2036, 0.0069], ["N", 0.7131, 0.3881, 0.319], ["Hf", 0.0034, 0.3384, 0.6795], ["O", 0.7937, 0.5435, 0.5119], ["O", 0.2284, 0.7991, 0.4459], ["N", 0.1092, 0.7575, 0.2086], ["N", 0.5427, 0.1477, 0.2368], ["O", 0.636, 0.7212, 0.8759], ["Hf", 0.1864, 0.7863, 0.8398], ["O", 0.8426, 0.7638, 0.6952], ["Hf", 0.7559, 0.7793, 0.1961], ["O", 0.5427, 0.278, 0.5138], ["Hf", 0.5752, 0.5316, 0.8974], ["Hf", 0.4998, 0.1051, 0.6112], ["Mg", 0.1733, 0.6578, 0.5654], ["O", 0.6546, 0.6289, 0.2452], ["O", 0.172, 0.8884, 0.9997], ["N", 0.3163, 0.0686, 0.5629], ["Hf", 0.3367, 0.8836, 0.589], ["Hf", 0.8709, 0.3915, 0.4318], ["N", 0.4924, 0.5607, 0.4598], ["O", 0.3594, 0.4124, 0.6326], ["O", 0.1324, 0.3988, 0.8204], ["Hf", 0.3767, 0.6808, 0.3863], ["O", 0.7065, 0.4612, 0.0133], ["O", 0.3498, 0.648, 0.2134], ["O", 0.3484, 0.7022, 0.6238], ["O", 0.6172, 0.5053, 0.7113], ["O", 0.0147, 0.7429, 0.5268], ["Hf", 0.1904, 0.0952, 0.731], ["O", 0.1641, 0.6288, 0.006], ["Hf", 0.3302, 0.3732, 0.8161], ["Hf", 0.9141, 0.6143, 0.6212], ["O", 0.3855, 0.8971, 0.1755], ["O", 0.0036, 0.0383, 0.7578], ["O", 0.363, 0.1885, 0.7837], ["Hf", 0.4566, 0.5625, 0.6424], ["O", 0.2884, 0.3717, 0.9979], ["N", 0.6083, 0.0503, 0.4674], ["Hf", 0.8276, 0.3247, 0.9797], ["N", 0.3582, 0.78, 0.9177], ["O", 0.0168, 0.2734, 0.362], ["O", 0.4963, 0.5472, 0.0571], ["N", 0.9834, 0.7607, 0.8986], ["O", 0.8607, 0.994, 0.5643], ["Hf", 0.7712, 0.9733, 0.4107], ["Hf", 0.6129, 0.4682, 0.1737], ["Hf", 0.4762, 0.978, 0.3111], ["Mg", 0.6709, 0.0345, 0.0962], ["O", 0.4029, 0.5426, 0.826], ["N", 0.8889, 0.2361, 0.8283], ["O", 0.2419, 0.5605, 0.433], ["O", 0.4479, 0.3878, 0.2279], ["N", 0.9805, 0.4493, 0.0221], ["N", 0.1164, 0.2082, 0.6131], ["O", 0.3233, 0.0836, 0.3174], ["O", 0.3808, 0.1491, 0.0384], ["N", 0.484, 0.9399, 0.6966], ["Hf", 0.5202, 0.171, 0.9135], ["Hf", 0.8042, 0.8158, 0.8689], ["Hf", 0.8121, 0.1223, 0.6924], ["Mg", 0.6633, 0.5624, 0.4072], ["N", 0.1854, 0.904, 0.7054], ["O", 0.0752, 0.0203, 0.3668], ["O", 0.2726, 0.3019, 0.3869], ["O", 0.6305, 0.1744, 0.7333], ["N", 0.8294, 0.2793, 0.5802], ["O", 0.7951, 0.9898, 0.8285], ["Hf", 0.1164, 0.3193, 0.0349], ["Hf", 0.3722, 0.2198, 0.206], ["N", 0.8113, 0.8917, 0.0505], ["O", 0.1693, 0.1974, 0.1675], ["Hf", 0.0351, 0.5762, 0.1614], ["Mg", 0.6604, 0.345, 0.6474], ["Hf", 0.9493, 0.0836, 0.9297], ["Mg", 0.3364, 0.4936, 0.1223], ["O", 0.9041, 0.5016, 0.7658], ["O", 0.4569, 0.8425, 0.4311], ["O", 0.6451, 0.918, 0.2481], ["O", 0.133, 0.1522, 0.9186]]}, "run_times": ["r²SCAN and HSE06 on the channel's crystal in our DFT code (8 atoms): 8 s on 16 vCPUs (Intel Xeon).", "melt, quench and vibrations of the glass with PET-MAD, 6 runs (103 atoms): 2,665 to 5,043 s each on 4 vCPUs (AMD EPYC).", "r²SCAN relaxation of the glass in our DFT code, 6 runs (103 atoms): 160 to 564 s each on 16 vCPUs (AMD EPYC, Intel Xeon).", "levels of the glass in our DFT code, once with HSE06 and twice with dielectric-dependent PBE0, 6 runs (103 atoms): 505 to 885 s each on 16 vCPUs (AMD EPYC, Intel Xeon).", "melt and quench of the insulator on the channel with PET-MAD, 10 runs (281 atoms): 1,084 to 1,860 s each on 16 vCPUs (AMD EPYC).", "r²SCAN relaxation of the stack in our DFT code, 10 runs (377 atoms): 238 to 1,096 s each on 16 vCPUs (Intel Xeon)."]}